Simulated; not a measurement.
{"formula": "K2BiIO6", "space_group": "Fm-3m", "property": "band gap", "method": {"name": "HSE06, without phonons or spin–orbit coupling, but for the values that name the coupling", "program": "dft", "known_error": "In our tests on 56 compounds of Tl, Pb or Bi, HSE06 without spin–orbit coupling missed the measured gap by 0.5 eV on average, and was usually too wide."}, "notes": ["The change that spin–orbit coupling makes to the gap is from HSE06 made self-consistent with it.", "In our tests on 16 gaps under 4 eV, HSE06 with the coupling was 0.2 eV narrower than measured on average, and it can be 1 eV narrower in an ionic crystal."], "values": {"band_gap_eV": 2.17, "gap_type": "indirect", "valence_top_at": "X", "conduction_bottom_at": "L", "least_direct_gap_eV": 3.19, "least_direct_gap_at": "L", "band_gap_with_spin_orbit_eV": 1.95, "least_direct_gap_with_spin_orbit_eV": 3.03}, "structure": {"cell": {"a": 8.377}, "sites": [["K", "8c", 0.25, 0.25, 0.25], ["Bi", "4a", 0, 0, 0], ["I", "4b", 0.5, 0.5, 0.5], ["O", "24e", 0.2744, 0, 0]], "relaxed_in": "r²SCAN", "starting_structure": "a calculated one from the Alexandria database"}, "ground_state": {"method": "r²SCAN", "program": "dft", "energy_above_hull_meV_per_atom": 0, "band_gap_eV": 1.7, "band_gap_with_spin_orbit_eV": 1.51, "magnetic_order": "none"}, "run_times": {"this_property": ["HSE06 single point (10 atoms, 4×4×4 k-mesh): 17 s on 16 vCPUs (Intel Xeon).", "HSE06 single point with band energies (10 atoms, 3×3×3 k-mesh, bands at 2 k-points): 6 s on 16 vCPUs (Intel Xeon).", "HSE06+SOC single point with band energies (10 atoms, 3×3×3 k-mesh, bands at 2 k-points): 50 s on 16 vCPUs (AMD EPYC).", "Together these used 19 vCPU-minutes."]}}